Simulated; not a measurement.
{"material": "SrHf₀.₅Ti₀.₅O₃/LaScO₃ on SrHf₀.₅Ti₀.₅O₃(001)", "family": "junctions of perovskite oxides", "design": {"substrate": "SrHf0.5Ti0.5O3", "face": "001", "first": "SrHf0.5Ti0.5O3", "second": "LaScO3"}, "junction": "SrHf₀.₅Ti₀.₅O₃/LaScO₃ on SrHf₀.₅Ti₀.₅O₃(001)", "structure": "perovskite", "substrate": "SrHf₀.₅Ti₀.₅O₃", "face": "(001)", "method": {"program": "dft", "version": "0.2.0 for most permittivities and relaxations of superlattices", "settings": "PAW at 520 eV. Each layer is relaxed in r²SCAN as a strained bulk crystal. Its band edges are those of a dielectric-dependent hybrid, which is PBE0 with its share of exact exchange set once to the inverse of the layer's electronic permittivity in r²SCAN. r²SCAN adds the shifts from a finer k-mesh and from spin–orbit coupling. The potentials at the atoms of an r²SCAN superlattice line up the two layers, whose middles are held while the interfaces relax, and the barriers are the mean of its two interfaces'."}, "check_against_measurements": {"summary": "The barrier for holes was compared with five measured junctions (Schafranek et al., 2011; Treske et al., 2015; Baniecki et al., 2017; Kim et al., 2019; Hoffmann et al., 2026), which are too few for a verdict. Two of the five are photoemission values that their authors think 0.3 and 0.4 eV too small, and two more junctions were left out since laboratories disagree. Its mean error was 0.58 eV in a value, more than the measured values' mean size of 0.34 eV, and 0.43 eV in a change between two junctions, which beats predicting no change (0.73 eV) only through one of the five. Two barriers calculated as 1.1 eV were measured as 0.16 and 0.30 eV, and one calculated as −0.54 eV as 0.15 eV. HSE06, which hadn't been chosen beforehand, did better on the same five, with 0.37 eV in a value and 0.16 eV in a change. The barrier for electrons did worse than predicting no change, with a mean error of 1.2 eV on six junctions, whose values were derived from valence offsets and gaps, or from tunnelling fits that their authors call underestimates (Kim et al., 2017 and 2019; Cho et al., 2021). Alloys and the gaps are unchecked.", "properties": {"barrier for holes": {"bar": "missed, with too few cases, an error in a change of 0.43 eV, against a bar of 0.35 and 0.73 for predicting no change, and an error in a value of 0.58 eV, against a bar of 0.17", "least_change_taken_as_resolved": "0.75 eV"}}, "failed": {"barrier for electrons": "an error in a change of 0.83 eV, against a bar of 0.13 and 0.27 for predicting no change"}}, "warnings": "An alloy is one small ordered cell, the interfaces are undoped, and the atoms don't vibrate. Whether a layer could be grown, or would relax its strain, separate or take another structure, is untested. Each bulk layer keeps a centre of inversion, so a ferroelectric is calculated unpolarised. The superlattice's free planes can polarise. In five junctions with a titanate, barring their moves in the plane changed the r²SCAN line-up by up to 0.05 eV. Relaxed in the DFT code's r²SCAN, eleven alloys' lattice constants lay from 0.1% below to 0.8% above the interpolated ones, so an alloy's strains can be out by that much. Two B cations in equal amounts are in rock-salt order, whose gap may be far from a random alloy's. The layers share an AO plane at one interface and a BO₂ plane at the other, and the barriers are the mean of the two. Those planes leave no charge even where the cations' valences differ, so any electron gas is left out.", "definitions": "The barrier for electrons is the second layer's conduction edge less the first's, and that for holes is the first's valence edge less the second's. Of the four methods, the last is the result, and the only one that the check against measurements speaks of. The substrate only sets the lattice in the plane. Strain is positive under tension, against a lattice that in an alloy is interpolated linearly between calculated ones.", "barriers_from_the_first_layer_into_the_second_eV": {"r²SCAN": {"electrons": 1.444, "holes": -0.196}, "HSE06": {"electrons": 1.645, "holes": -0.2}, "dielectric-dependent hybrid": {"electrons": 1.632, "holes": -0.183}, "that hybrid with spin–orbit coupling": {"electrons": 1.662, "holes": -0.192}}, "calculated_alignment": "staggered (type II)", "layers": [{"material": "SrHf₀.₅Ti₀.₅O₃", "is_an_ordered_model_of_an_alloy": true, "strains_along_the_cell_vectors_in_the_plane_percent": [0.0, 0.0], "principal_strains_in_the_plane_percent": [0.0, 0.0], "strain_along_the_growth_percent": -0.02, "mean_bonds_A": {"Hf–O": 2.069, "Ti–O": 1.965}, "mean_B_O_B_angles_degrees": {"in the plane": 164.8, "across the plane": 163.2}, "electronic_permittivity_r2scan": 4.75, "share_of_exact_exchange": 0.211, "orbitals_of_the_edges_r2scan": {"valence": {"O 2p": 0.992}, "conduction": {"O 2p": 0.022, "Hf 5d": 0.235, "Ti 3d": 0.742}}, "gap_eV": {"r²SCAN": 3.228, "HSE06": 4.367, "dielectric-dependent hybrid": 4.748, "that hybrid with spin–orbit coupling": 4.728}, "structure_before_relaxing_A": {"symbols": ["O", "O", "O", "O", "O", "O", "O", "O", "O", "O", "O", "O", "Hf", "Ti", "Ti", "Hf", "Sr", "Sr", "Sr", "Sr"], "cell": [[5.652, 0.0, 0.0], [0.0, 5.652, 0.0], [0.0, 0.0, 7.993]], "positions": [[1.2717, 1.5543, -0.199828], [4.0977, 1.2717, 0.199828], [1.5543, 4.3803, -0.199828], [4.3803, 4.0977, 0.199828], [0.282595, 0.0, 1.99825], [2.543405, 2.826, 1.99825], [1.2717, 1.5543, 4.196328], [4.0977, 1.2717, 3.796672], [1.5543, 4.3803, 4.196328], [4.3803, 4.0977, 3.796672], [-0.282595, 0.0, 5.99475], [3.108595, 2.826, 5.99475], [0.0, 0.0, 0.0], [2.826, 2.826, 0.0], [0.0, 0.0, 3.9965], [2.826, 2.826, 3.9965], [2.826, 0.0, 1.99825], [0.0, 2.826, 1.99825], [2.826, 0.0, 5.99475], [0.0, 2.826, 5.99475]]}, "structure_after_relaxing_A": {"symbols": ["O", "O", "O", "O", "O", "O", "O", "O", "O", "O", "O", "O", "Hf", "Ti", "Ti", "Hf", "Sr", "Sr", "Sr", "Sr"], "cell": [[5.652, 0.0, 0.0], [0.0, 5.652, 0.0], [-0.010442, 0.0, 7.991041]], "positions": [[1.331865, 1.55878, 7.77469], [4.090434, 1.337869, 0.216589], [1.551123, 4.314131, 7.774452], [4.309693, 4.09322, 0.216352], [0.291221, 0.03151, 2.050276], [2.529558, 2.85751, 1.945245], [1.259213, 1.488131, 4.21211], [4.163086, 1.26722, 3.779169], [1.478472, 4.38478, 4.211872], [4.382345, 4.163869, 3.778931], [5.350337, -0.03151, 5.940766], [3.112, 2.79449, 6.045796], [0.0, 0.0, 0.0], [2.826, 2.826, -0.0], [-0.005221, 0.0, 3.995521], [2.820779, 2.826, 3.995521], [2.840661, -0.074009, 1.99558], [-0.019882, 2.751991, 1.999941], [2.800897, 0.074009, 5.995461], [0.00944, 2.900009, 5.9911]]}}, {"material": "LaScO₃", "is_an_ordered_model_of_an_alloy": false, "strains_along_the_cell_vectors_in_the_plane_percent": [-1.41, -1.41], "principal_strains_in_the_plane_percent": [-1.41, -1.41], "strain_along_the_growth_percent": 1.09, "mean_bonds_A": {"Sc–O": 2.091}, "mean_B_O_B_angles_degrees": {"in the plane": 148.7, "across the plane": 149.5}, "electronic_permittivity_r2scan": 4.65, "share_of_exact_exchange": 0.215, "orbitals_of_the_edges_r2scan": {"valence": {"O 2p": 0.959, "La 5p": 0.011, "La 5d": 0.019, "La 4f": 0.006}, "conduction": {"O 2p": 0.025, "Sc 3d": 0.631, "La 5d": 0.106, "La 4f": 0.237}}, "gap_eV": {"r²SCAN": 4.476, "HSE06": 5.811, "dielectric-dependent hybrid": 6.198, "that hybrid with spin–orbit coupling": 6.197}, "structure_before_relaxing_A": {"symbols": ["O", "O", "O", "O", "O", "O", "O", "O", "O", "O", "O", "O", "Sc", "Sc", "Sc", "Sc", "La", "La", "La", "La"], "cell": [[5.652, 0.0, 0.0], [0.0, 5.652, 0.0], [0.0, 0.0, 8.176511]], "positions": [[1.2717, 1.5543, -0.20443], [4.0977, 1.2717, 0.20443], [1.5543, 4.3803, -0.20443], [4.3803, 4.0977, 0.20443], [0.282576, 0.0, 2.044128], [2.543424, 2.826, 2.044128], [1.2717, 1.5543, 4.292686], [4.0977, 1.2717, 3.883826], [1.5543, 4.3803, 4.292686], [4.3803, 4.0977, 3.883826], [-0.282576, 0.0, 6.132384], [3.108576, 2.826, 6.132384], [0.0, 0.0, 0.0], [2.826, 2.826, 0.0], [0.0, 0.0, 4.088256], [2.826, 2.826, 4.088256], [2.826, 0.0, 2.044128], [0.0, 2.826, 2.044128], [2.826, 0.0, 6.132384], [0.0, 2.826, 6.132384]]}, "structure_after_relaxing_A": {"symbols": ["O", "O", "O", "O", "O", "O", "O", "O", "O", "O", "O", "O", "Sc", "Sc", "Sc", "Sc", "La", "La", "La", "La"], "cell": [[5.652, 0.0, 0.0], [0.0, 5.652, 0.0], [0.0, 0.0, 8.195259]], "positions": [[1.158103, 1.67205, 7.769536], [3.984103, 1.15395, 0.425723], [1.667897, 4.49805, 7.769536], [4.493897, 3.97995, 0.425723], [0.537649, 0.154077, 2.048815], [2.288351, 2.980077, 2.048815], [1.158103, 1.67205, 4.523353], [3.984103, 1.15395, 3.671907], [1.667897, 4.49805, 4.523353], [4.493897, 3.97995, 3.671907], [5.114351, -0.154077, 6.146444], [3.363649, 2.671923, 6.146444], [-0.0, 0.0, -0.0], [2.826, 2.826, -0.0], [0.0, 0.0, 4.09763], [2.826, 2.826, 4.09763], [2.88535, -0.21777, 2.048815], [-0.05935, 2.60823, 2.048815], [2.76665, 0.21777, 6.146444], [0.05935, 3.04377, 6.146444]]}}], "superlattice": {"thicknesses_A": {"LaScO₃": 22.5, "SrHf₀.₅Ti₀.₅O₃": 26.0}, "atoms_held": [1, 3, 6, 8, 11, 14, 17, 20, 23, 26, 29, 31, 34, 36, 39, 42, 45, 48, 51, 53, 56, 59, 63, 66, 70, 73, 76, 79, 82, 85, 89, 92, 95, 98, 102, 105, 108, 111, 115, 118], "structure_before_relaxing_A": {"symbols": ["O", "O", "O", "O", "O", "O", "O", "O", "O", "O", "O", "O", "O", "O", "O", "O", "O", "O", "O", "O", "O", "O", "O", "O", "O", "O", "O", "O", "O", "O", "O", "O", "O", "Sc", "Sc", "Sc", "Sc", "Sc", "Sc", "Sc", "Sc", "Sc", "Sc", "Sc", "La", "La", "La", "La", "La", "La", "La", "La", "La", "La", "La", "O", "O", "O", "O", "O", "O", "O", "O", "O", "O", "O", "O", "O", "O", "O", "O", "O", "O", "O", "O", "O", "O", "O", "O", "O", "O", "O", "O", "O", "O", "O", "O", "O", "O", "O", "O", "O", "O", "O", "Hf", "Hf", "Hf", "Ti", "Ti", "Ti", "Ti", "Ti", "Ti", "Ti", "Hf", "Hf", "Hf", "Sr", "Sr", "Sr", "Sr", "Sr", "Sr", "Sr", "Sr", "Sr", "Sr", "Sr", "Sr", "Sr"], "cell": [[5.652, 0.0, 0.0], [0.0, 5.652, 0.0], [-0.033936, 0.0, 48.507846]], "positions": [[1.124167, 1.67205, 48.082122], [1.158103, 1.67205, 7.769536], [1.158103, 1.67205, 15.964795], [3.984103, 1.15395, 8.620982], [3.984103, 1.15395, 16.816241], [1.633961, 4.49805, 48.082122], [1.667897, 4.49805, 7.769536], [1.667897, 4.49805, 15.964795], [4.493897, 3.97995, 8.620982], [4.493897, 3.97995, 16.816241], [0.537649, 0.154077, 2.048815], [0.537649, 0.154077, 10.244074], [0.537649, 0.154077, 18.439333], [2.288351, 2.980077, 2.048815], [2.288351, 2.980077, 10.244074], [2.288351, 2.980077, 18.439333], [1.158103, 1.67205, 4.523353], [1.158103, 1.67205, 12.718612], [1.158103, 1.67205, 20.913871], [3.984103, 1.15395, 3.671907], [3.984103, 1.15395, 11.867166], [3.984103, 1.15395, 20.062425], [1.667897, 4.49805, 4.523353], [1.667897, 4.49805, 12.718612], [1.667897, 4.49805, 20.913871], [4.493897, 3.97995, 3.671907], [4.493897, 3.97995, 11.867166], [4.493897, 3.97995, 20.062425], [5.114351, 5.497923, 6.146444], [5.114351, 5.497923, 14.341703], [3.363649, 2.671923, 6.146444], [3.363649, 2.671923, 14.341703], [3.363649, 2.671923, 22.536962], [-0.0, -0.0, -0.0], [-0.0, -0.0, 8.195259], [-0.0, -0.0, 16.390518], [2.826, 2.826, 8.195259], [2.826, 2.826, 16.390518], [-0.0, -0.0, 4.09763], [-0.0, -0.0, 12.292889], [-0.0, -0.0, 20.488148], [2.826, 2.826, 4.09763], [2.826, 2.826, 12.292889], [2.826, 2.826, 20.488148], [2.88535, 5.43423, 2.048815], [2.88535, 5.43423, 10.244074], [2.88535, 5.43423, 18.439333], [5.59265, 2.60823, 2.048815], [5.59265, 2.60823, 10.244074], [5.59265, 2.60823, 18.439333], [2.76665, 0.21777, 6.146444], [2.76665, 0.21777, 14.341703], [0.05935, 3.04377, 6.146444], [0.05935, 3.04377, 14.341703], [0.05935, 3.04377, 22.536962], [1.339697, 1.55878, 24.318371], [1.329255, 1.55878, 32.309412], [1.318813, 1.55878, 40.300453], [4.087824, 1.337869, 24.751311], [4.077382, 1.337869, 32.742352], [4.06694, 1.337869, 40.733393], [4.090434, 1.337869, 0.216589], [1.558955, 4.314131, 24.318133], [1.548513, 4.314131, 32.309174], [1.538071, 4.314131, 40.300215], [4.307083, 4.09322, 24.751074], [4.296641, 4.09322, 32.742115], [4.286199, 4.09322, 40.733156], [4.309693, 4.09322, 0.216352], [0.288611, 0.03151, 26.584998], [0.278169, 0.03151, 34.576039], [0.267727, 0.03151, 42.56708], [2.526948, 2.85751, 26.479967], [2.516506, 2.85751, 34.471008], [2.506064, 2.85751, 42.462049], [1.256603, 1.488131, 28.746832], [1.246161, 1.488131, 36.737873], [1.235719, 1.488131, 44.728914], [4.160476, 1.26722, 28.313891], [4.150034, 1.26722, 36.304932], [4.139592, 1.26722, 44.295973], [1.475862, 4.38478, 28.746594], [1.46542, 4.38478, 36.737635], [1.454978, 4.38478, 44.728676], [4.379735, 4.163869, 28.313653], [4.369293, 4.163869, 36.304694], [4.358851, 4.163869, 44.295735], [5.358169, 5.62049, 22.484447], [5.347727, 5.62049, 30.475488], [5.337285, 5.62049, 38.466529], [5.326843, 5.62049, 46.45757], [3.10939, 2.79449, 30.580518], [3.098948, 2.79449, 38.571559], [3.088506, 2.79449, 46.5626], [-0.00261, -0.0, 24.534722], [-0.013052, -0.0, 32.525763], [-0.023494, -0.0, 40.516804], [2.82339, 2.826, 24.534722], [2.812948, 2.826, 32.525763], [2.802506, 2.826, 40.516804], [2.826, 2.826, -0.0], [-0.007831, -0.0, 28.530243], [-0.018273, -0.0, 36.521284], [-0.028715, -0.0, 44.512325], [2.818169, 2.826, 28.530243], [2.807727, 2.826, 36.521284], [2.797285, 2.826, 44.512325], [2.838051, 5.577991, 26.530302], [2.827609, 5.577991, 34.521343], [2.817167, 5.577991, 42.512384], [5.629508, 2.751991, 26.534663], [5.619066, 2.751991, 34.525704], [5.608624, 2.751991, 42.516745], [2.808729, 0.074009, 22.539142], [2.798287, 0.074009, 30.530183], [2.787845, 0.074009, 38.521224], [2.777403, 0.074009, 46.512265], [0.00683, 2.900009, 30.525822], [-0.003612, 2.900009, 38.516863], [-0.014054, 2.900009, 46.507904]]}, "structure_after_relaxing_A": {"symbols": ["O", "O", "O", "O", "O", "O", "O", "O", "O", "O", "O", "O", "O", "O", "O", "O", "O", "O", "O", "O", "O", "O", "O", "O", "O", "O", "O", "O", "O", "O", "O", "O", "O", "Sc", "Sc", "Sc", "Sc", "Sc", "Sc", "Sc", "Sc", "Sc", "Sc", "Sc", "La", "La", "La", "La", "La", "La", "La", "La", "La", "La", "La", "O", "O", "O", "O", "O", "O", "O", "O", "O", "O", "O", "O", "O", "O", "O", "O", "O", "O", "O", "O", "O", "O", "O", "O", "O", "O", "O", "O", "O", "O", "O", "O", "O", "O", "O", "O", "O", "O", "O", "Hf", "Hf", "Hf", "Ti", "Ti", "Ti", "Ti", "Ti", "Ti", "Ti", "Hf", "Hf", "Hf", "Sr", "Sr", "Sr", "Sr", "Sr", "Sr", "Sr", "Sr", "Sr", "Sr", "Sr", "Sr", "Sr"], "cell": [[5.652, 0.0, 0.0], [0.0, 5.652, 0.0], [-0.033936, 0.0, 48.507846]], "positions": [[1.271353, 1.633267, 48.304673], [1.158103, 1.67205, 7.769536], [1.157305, 1.67175, 15.959517], [3.984103, 1.15395, 8.620982], [3.979215, 1.148853, 16.818539], [1.619022, 4.370936, 48.30978], [1.667897, 4.49805, 7.769536], [1.667099, 4.497144, 15.963793], [4.493897, 3.97995, 8.620982], [4.494661, 3.979001, 16.825011], [0.488082, 0.13275, 2.05024], [0.537649, 0.154077, 10.244074], [0.530703, 0.155593, 18.431404], [2.35447, 2.933719, 2.003936], [2.288351, 2.980077, 10.244074], [2.300977, 2.966688, 18.435318], [1.144633, 1.686966, 4.491599], [1.158103, 1.67205, 12.718612], [1.112066, 1.699498, 20.865074], [3.966363, 1.140051, 3.661046], [3.984103, 1.15395, 11.867166], [3.977582, 1.154086, 20.079944], [1.681888, 4.509241, 4.47963], [1.667897, 4.49805, 12.718612], [1.617128, 4.446232, 20.844048], [4.506094, 3.964024, 3.658893], [4.493897, 3.97995, 11.867166], [4.486948, 3.964201, 20.120463], [5.115724, 5.494906, 6.138578], [5.114351, 5.497923, 14.341703], [3.359783, 2.6704, 6.133719], [3.363649, 2.671923, 14.341703], [3.267456, 2.769948, 22.610085], [0.016022, -0.025469, 0.001395], [0.0, 0.0, 8.195259], [-0.003081, 0.001555, 16.389486], [2.826, 2.826, 8.195259], [2.826933, 2.824578, 16.3921], [-0.012867, 0.002211, 4.08488], [0.0, 0.0, 12.292889], [0.014156, -0.007164, 20.470037], [2.836979, 2.825358, 4.082676], [2.826, 2.826, 12.292889], [2.797931, 2.815559, 20.479825], [2.857708, 5.457847, 2.005506], [2.88535, 5.43423, 10.244074], [2.880177, 5.43395, 18.452145], [5.598045, 2.630086, 2.01074], [5.59265, 2.60823, 10.244074], [5.591204, 2.612115, 18.456714], [2.763805, 0.215446, 6.133173], [2.76665, 0.21777, 14.341703], [0.060722, 3.04189, 6.136319], [0.05935, 3.04377, 14.341703], [0.05381, 3.024026, 22.461378], [1.270894, 1.630447, 24.224369], [1.329255, 1.55878, 32.309412], [1.318834, 1.562422, 40.305006], [4.049057, 1.318471, 24.80309], [4.077382, 1.337869, 32.742352], [4.06387, 1.335608, 40.737964], [4.040877, 1.29691, 0.395505], [1.565252, 4.338731, 24.255035], [1.548513, 4.314131, 32.309174], [1.5435, 4.314844, 40.307325], [4.334058, 4.069922, 24.80397], [4.296641, 4.09322, 32.742115], [4.289488, 4.088212, 40.739515], [4.356883, 4.034759, 0.401411], [0.318688, 0.044509, 26.586103], [0.278169, 0.03151, 34.576039], [0.27179, 0.034981, 42.577665], [2.500852, 2.865279, 26.474664], [2.516506, 2.85751, 34.471008], [2.509636, 2.855252, 42.481311], [1.270104, 1.479042, 28.75828], [1.246161, 1.488131, 36.737873], [1.243481, 1.493238, 44.766205], [4.175959, 1.282931, 28.308622], [4.150034, 1.26722, 36.304932], [4.141614, 1.269829, 44.312532], [1.464574, 4.375494, 28.753725], [1.46542, 4.38478, 36.737635], [1.465665, 4.383835, 44.762592], [4.368337, 4.181702, 28.304837], [4.369293, 4.163869, 36.304694], [4.363691, 4.159784, 44.309902], [5.248036, 5.519845, 22.541712], [5.345505, 5.622993, 30.474674], [5.337285, 5.62049, 38.466529], [5.306581, 5.606893, 46.466467], [3.11231, 2.797993, 30.578007], [3.098948, 2.79449, 38.571559], [3.133885, 2.780716, 46.607987], [-0.01418, 0.03962, 24.539251], [-0.013052, 0.0, 32.525763], [-0.020237, -0.000654, 40.533728], [2.865742, 2.858906, 24.507013], [2.812948, 2.826, 32.525763], [2.804546, 2.825104, 40.519497], [2.774392, 2.807088, 0.00579], [-0.002253, 0.001585, 28.535204], [-0.018273, 0.0, 36.521284], [-0.033716, 0.006147, 44.565028], [2.81774, 2.825232, 28.523379], [2.807727, 2.826, 36.521284], [2.804666, 2.830293, 44.522934], [2.84463, 5.572374, 26.558876], [2.827609, 5.577991, 34.521343], [2.820718, 5.578832, 42.524216], [5.635152, 2.758403, 26.558445], [5.619066, 2.751991, 34.525704], [5.610993, 2.750727, 42.527903], [2.782312, 0.168793, 22.491576], [2.797891, 0.071778, 30.536268], [2.787845, 0.074009, 38.521224], [2.773799, 0.089787, 46.519514], [0.008065, 2.897258, 30.531215], [-0.003612, 2.900009, 38.516863], [-0.0038, 2.925692, 46.513998]]}}, "run_times": ["r²SCAN relaxation of a strained layer in the DFT code, 4 runs (20 atoms): 26 to 135 s each on 16 vCPUs (AMD EPYC, Intel Xeon).", "r²SCAN bands and permittivity of a strained layer in the DFT code, 2 runs (20 atoms): 79 to 100 s each on 16 vCPUs (AMD EPYC, Intel Xeon).", "r²SCAN, HSE06, dielectric-dependent hybrid and spin–orbit levels of a strained layer in the DFT code, 2 runs (20 atoms): 122 to 157 s each on 16 vCPUs (AMD EPYC).", "r²SCAN relaxation of the superlattice (120 atoms): 299 s on 16 vCPUs (AMD EPYC)."]}